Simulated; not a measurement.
{"material": "amorphous LaAlO₃", "defect": "Te in place of Al", "method": "These results are calculated by density functional theory, in the hybrid HSE06 unless a key names another functional. The film is modelled by 6 periodic cells, with no surface, which were chosen from 8 for a low energy and a wide gap. First the learned potential PET-MAD-S 1.6 quenched them from the melt at about 60 K/ps, with springs to keep hot anions from pairing. r²SCAN then aged each by keeping whichever of over 100 local disturbances lowered it, and r²SCAN+rVV10 relaxed it to zero stress. Plain r²SCAN then relaxed its atoms once more. Each site is a random Al atom of a cell. The film only relaxes about the defect, and isn't melted or annealed with it, so an impurity that was there during growth may be bonded otherwise. Our plane-wave PAW DFT code relaxed each charge at fixed volume and spin, first in r²SCAN (500 eV) from distorted starts and from the neighbouring charges' structures, and then in HSE06 (450 eV) from the best of those, at the k-point (¼, ¼, ¼), with Γ too for the band edges. Spin–orbit coupling and zero-point motion are left out. Charged cells have Kumagai and Oba's correction, and vertical levels that of Gake et al., both in our own code, with the film's dielectric constants from perturbation theory in r²SCAN, at Γ in one to three of its cells.", "known_error": "In our tests, mostly on vacancies, H and main-group guests in oxides and nitrides, a site's thermodynamic level in HSE06 moved by 0.05 eV in VASP at the same structures (root mean square), by 0.2 in a cell four times as large, and by 0.2 with 60% more starts, which moved a mean of six sites by 0.1. Most hardly moved, and a few by 1 eV or more. Those starts moved HSE06's vertical levels by 0.4 eV, and formation energies in both HSE06 and r²SCAN by 0.2, apart from two sites in Si₃N₄. Where we compared them, HSE06's gaps of such cells lay from about 1.5 eV under measured ones (SiO₂ and AlN) to about 1 over (Nb₂O₅), so whether a level near an edge is in a real film's gap isn't settled.", "check_against_measurements": "In HSE06, eleven vertical levels in amorphous oxides were 0.9 eV from measured absorption, photoemission and detrapping energies (root mean square), which misses our bar of 0.6, though an absorption also has the attraction that these leave out. The error in a change was 1.2 eV, against 2.1 for predicting none. HSE06's thermodynamic levels in two silicate glasses failed against redox potentials in melts: under 80% of pairs were in order, and changes were worse than predicting none. A melt compensates each charge and these cells don't, and the errors follow the defect's charge, by about 1 eV for each unit.", "definitions": "A level is the Fermi level at which two relaxed charges are equal in energy, whatever barrier lies between them. A vertical level keeps the atoms of its first charge, and has no attraction between electron and hole. Each method's edges are its own highest filled and lowest empty levels of the same cell with nothing added. They can be tail states, and they and the film's own traps can lie on the miscoordinated atoms that a fast quench leaves. U is the level at which a charge gains an electron less that at which it loses one. It is given only at sites where every carrier is on or beside the defect, and the spin on the Te changes in both steps with no bond between anions made or broken, so its mean needn't be the difference of the mean levels. A carrier counts as spread if under about half of it lies in a sphere of 15 atoms' volume. So small a cell can't hold a shallow, hydrogen-like state. A state with no unpaired electron is spin-restricted. Each method has its own state of each charge, which is the lowest that it found, except that one with a spread carrier has to be 0.7 eV lower to count, and one with a carrier trapped elsewhere 0.5 eV. Charges that weren't tried can be lower, as the film itself can trap further carriers. A bond is any contact within 0.45 Å of the covalent radii's sum that no third atom bridges at over 80°. Formation energies have the Fermi level at the method's own valence edge, and exchange atoms with trigonal Te and fcc Al. They leave out what the glass itself gained, where undoing the defect shows a gain. If the Te held all the change, its formal valence would be the charge plus 3. An atom's spin or share is that in its Voronoi cell.", "charges_tried": ["+3", "+2", "+1", "0"], "site": "1 of 6", "place_angstrom": [4.68, 2.21, 4.29], "bonds_of_the_Al_that_was_there_in_r2scan": "O at 1.71, O at 1.73, O at 1.78, O at 1.79 Å", "the_host_cells_atoms_by_number_of_bonds_in_r2scan": {"Al": {"4": 18, "5": 3}, "La": {"6": 6, "7": 9, "8": 5, "9": 1}, "O": {"3": 19, "4": 42, "5": 2}}, "structure_before_relaxing_made_from_the_r2scan_host": {"lattice_angstrom": [[11.308, -0.097, 0.206], [-0.097, 11.416, 0.007], [0.204, 0.007, 11.607]], "positions_angstrom": {"Al1": [1.47, 2.74, 6.25], "Al2": [2.61, 8.55, 4.9], "Al3": [5.11, 5.37, 9.05], "Al4": [10.72, 0.56, 5.37], "Al5": [3.9, 3.0, 1.41], "Al6": [9.84, 9.94, 7.42], "Al7": [2.59, 4.5, 3.79], "Al8": [10.85, 7.65, 5.43], "Al9": [9.4, 4.23, 0.49], "Al10": [3.88, 0.74, 11.05], "Al11": [1.26, 10.45, 0.66], "Al12": [3.54, 9.13, 10.35], "Al13": [1.08, 6.88, 10.67], "Al14": [7.06, 7.38, 7.76], "Al15": [10.46, 9.15, 10.4], "Al16": [0.74, 9.8, 3.15], "Al17": [0.61, 4.41, 1.35], "Al18": [4.67, 7.02, 3.39], "Al19": [3.34, 0.16, 5.91], "Al20": [7.64, 9.97, 2.11], "La21": [6.93, 4.98, 2.39], "La22": [7.05, 3.17, 10.75], "La23": [7.0, 4.27, 6.32], "La24": [4.63, 10.68, 2.52], "La25": [1.61, 1.46, 2.86], "La26": [2.09, 5.69, 7.29], "La27": [3.55, 5.96, 0.56], "La28": [10.14, 7.19, 1.77], "La29": [7.06, 10.79, 10.01], "La30": [7.03, 7.64, 11.42], "La31": [4.37, 8.85, 7.37], "La32": [9.77, 5.81, 8.59], "La33": [1.37, 3.31, 9.9], "La34": [1.24, 11.2, 8.58], "La35": [10.24, 0.76, 11.65], "La36": [6.98, 11.3, 6.13], "La37": [7.73, 7.98, 4.71], "La38": [4.73, 2.14, 8.08], "La39": [10.33, 4.53, 4.85], "La40": [9.42, 1.89, 8.11], "La41": [8.16, 1.67, 3.16], "O42": [8.83, -0.09, 1.9], "O43": [5.46, 1.11, 10.31], "O44": [1.05, 4.07, 3.05], "O45": [3.28, 5.95, 3.18], "O46": [8.37, 1.33, 10.23], "O47": [6.22, 4.05, 8.69], "O48": [2.42, 3.74, 0.78], "O49": [3.03, 7.37, 6.08], "O50": [0.83, 0.72, 0.96], "O51": [9.27, 3.98, 6.99], "O52": [4.03, 8.61, 3.82], "O53": [9.3, 4.18, 10.26], "O54": [8.14, 8.28, 2.21], "O55": [8.94, 9.78, 10.97], "O56": [5.25, 9.03, 9.96], "O57": [11.01, 3.25, 0.4], "O58": [10.76, 9.21, 8.68], "O59": [0.01, 11.2, 3.86], "O60": [0.2, 9.25, 1.59], "O61": [5.29, 3.91, 0.98], "O62": [2.28, 4.11, 5.46], "O63": [8.03, 6.43, 6.65], "O64": [5.95, 1.5, 3.35], "O65": [5.06, 2.96, 5.77], "O66": [0.86, 5.82, 9.3], "O67": [6.89, 10.2, 3.76], "O68": [5.47, 5.98, 10.64], "O69": [3.55, 4.52, 8.88], "O70": [0.3, 2.2, 5.05], "O71": [9.04, 0.99, 5.26], "O72": [10.21, 4.85, 2.09], "O73": [9.87, 6.86, 4.19], "O74": [2.8, 9.53, 8.83], "O75": [7.05, 1.78, 7.45], "O76": [2.47, 1.4, 6.81], "O77": [3.68, 3.2, 3.19], "O78": [5.31, 6.98, 1.72], "O79": [2.21, 10.49, 2.44], "O80": [11.23, 1.38, 9.61], "O81": [0.78, 3.56, 7.61], "O82": [0.45, 10.33, 10.75], "O83": [5.43, 6.63, 7.86], "O84": [3.59, 0.8, 4.32], "O85": [8.13, 3.95, 4.2], "O86": [8.21, 5.77, 0.66], "O87": [6.28, 10.05, 0.96], "O88": [6.06, 6.34, 4.24], "O89": [0.99, 5.96, 0.57], "O90": [4.71, 11.34, 6.86], "O91": [3.79, 1.29, 1.13], "O92": [8.23, 3.04, 1.16], "O93": [2.86, 1.42, 9.79], "O94": [11.26, 6.31, 6.47], "O95": [3.17, 10.48, 11.45], "O96": [10.81, 7.54, 10.97], "O97": [0.94, 8.45, 4.29], "O98": [9.76, 8.92, 5.99], "O99": [7.98, 7.35, 9.24], "O100": [2.65, 7.69, 10.85], "O101": [6.69, 8.86, 6.8], "O102": [10.95, -0.05, 6.99], "O103": [2.56, 10.01, 5.87], "O104": [8.41, 10.8, 7.94], "Te105": [4.68, 2.21, 4.29]}}, "gap_in_hse06_ev": 5.22, "gap_in_r2scan_ev": 4.06, "levels": [{"charges": "+3/+2", "above_valence_edge_in_hse06_ev": 1.61, "below_conduction_edge_in_hse06_ev": 3.6, "above_valence_edge_in_r2scan_ev": 0.75}, {"charges": "+2/+1", "above_valence_edge_in_hse06_ev": 1.15, "below_conduction_edge_in_hse06_ev": 4.07, "above_valence_edge_in_r2scan_ev": 0.41}, {"charges": "+1/0", "above_valence_edge_in_hse06_ev": 3.74, "below_conduction_edge_in_hse06_ev": 1.48, "above_valence_edge_in_r2scan_ev": 2.86}, {"charges": "+3/+1", "above_valence_edge_in_hse06_ev": 1.38, "below_conduction_edge_in_hse06_ev": 3.84, "above_valence_edge_in_r2scan_ev": 0.58}], "vertical_levels": [{"from_charge": "+3", "to_charge": "+2", "above_valence_edge_in_hse06_ev": 4.06, "below_conduction_edge_in_hse06_ev": 1.15}, {"from_charge": "+2", "to_charge": "+3", "above_valence_edge_in_hse06_ev": -0.16, "below_conduction_edge_in_hse06_ev": 5.38, "notes_on_hse06": ["Here it lies within the valence band."]}, {"from_charge": "+2", "to_charge": "+1", "above_valence_edge_in_hse06_ev": 2.79, "below_conduction_edge_in_hse06_ev": 2.43}, {"from_charge": "+1", "to_charge": "+2", "above_valence_edge_in_hse06_ev": -0.28, "below_conduction_edge_in_hse06_ev": 5.5, "notes_on_hse06": ["Here it lies within the valence band."]}, {"from_charge": "+1", "to_charge": "0", "above_valence_edge_in_hse06_ev": 5.3, "below_conduction_edge_in_hse06_ev": -0.09, "notes_on_hse06": ["Here it lies within the conduction band."]}, {"from_charge": "0", "to_charge": "+1", "above_valence_edge_in_hse06_ev": 1.62, "below_conduction_edge_in_hse06_ev": 3.6}], "u_by_charge_in_hse06_ev": {"+2": -0.47, "+1": 2.59}, "states_in_hse06": [{"charge": "+3", "unpaired_electrons": 0, "lowest_of_the_charges_tried_at_fermi_levels": "below 1.38 eV", "formation_energy_in_r2scan_ev": 3.48, "correction_included_in_hse06_ev": 1.4, "bonds_of_the_added_Te": "O at 1.82, O at 1.85, O at 1.87, O at 1.89, O at 1.95, O at 2.27 Å", "unpaired_electrons_tried_in_either_method": [0], "starts": {"HSE06": 2, "r²SCAN": 15}, "largest_force_ev_per_angstrom": 0.034, "relaxed_positions_of_atoms_that_moved_over_0.15_angstrom": {"Al1": [1.57, 2.58, 6.23], "Al3": [5.19, 5.22, 8.96], "Al5": [3.87, 2.9, 1.29], "Al6": [9.69, 10.03, 7.42], "Al10": [3.68, 0.64, 11.1], "Al11": [0.99, 10.43, 0.55], "Al15": [10.24, 9.11, 10.39], "Al19": [3.45, 0.08, 6.15], "La22": [7.14, 3.43, 10.79], "La23": [6.96, 4.56, 6.24], "La29": [6.91, 10.8, 10.13], "La34": [1.08, 11.15, 8.65], "La35": [10.13, 1.01, 11.67], "La36": [6.86, 11.17, 6.03], "La37": [7.82, 8.08, 4.62], "La38": [4.46, 2.1, 8.4], "O42": [8.7, 0.01, 1.78], "O43": [5.23, 0.98, 10.3], "O44": [1.07, 4.17, 3.17], "O46": [8.21, 1.43, 10.09], "O47": [6.22, 3.79, 8.56], "O50": [0.68, 0.66, 0.99], "O55": [8.66, 9.55, 10.98], "O58": [10.56, 9.28, 8.69], "O59": [-0.2, 11.19, 3.84], "O60": [0.33, 9.22, 1.66], "O62": [2.87, 3.59, 5.36], "O63": [8.13, 6.51, 6.56], "O64": [5.84, 1.58, 3.42], "O65": [5.33, 4.2, 4.4], "O68": [5.62, 5.72, 10.56], "O75": [4.88, -0.17, 7.13], "O76": [2.48, 1.27, 6.99], "O77": [3.51, 3.0, 3.05], "O79": [2.23, 10.64, 2.83], "O80": [11.15, 1.52, 9.58], "O81": [0.92, 3.61, 7.44], "O82": [0.12, 10.4, 10.75], "O83": [5.58, 6.46, 7.76], "O84": [3.64, 0.92, 4.59], "O88": [6.18, 6.57, 4.14], "O90": [5.49, 13.63, 6.14], "O93": [2.67, 1.44, 9.91], "O95": [2.93, 10.4, 11.49], "O103": [2.77, 9.93, 5.89], "O104": [8.23, 10.96, 7.86], "Te105": [4.68, 2.5, 4.53]}}, {"charge": "+2", "unpaired_electrons": 1, "carriers": "on or beside the defect", "formation_energy_in_r2scan_ev": 4.23, "correction_included_in_hse06_ev": 0.76, "bonds_of_the_added_Te": "O at 1.85, O at 1.86, O at 1.96, O at 2.06, O at 2.06 Å", "atoms_with_most_spin": [{"atom": "Te105", "spin": 0.31}, {"atom": "O84", "spin": 0.21, "from_the_added_atom_angstrom": 2.1, "bonds": "Al at 1.76, Te at 2.06, La at 2.56, La at 2.87 Å"}, {"atom": "O90", "spin": 0.17, "from_the_added_atom_angstrom": 2.0, "bonds": "Te at 1.96, La at 2.50, La at 2.65, La at 2.75 Å"}, {"atom": "O65", "spin": 0.15, "from_the_added_atom_angstrom": 1.9, "bonds": "Te at 1.86, La at 2.46, La at 2.58 Å"}], "unpaired_electrons_tried_in_either_method": [1], "starts": {"HSE06": 2, "r²SCAN": 20}, "largest_force_ev_per_angstrom": 0.012, "relaxed_positions_of_atoms_that_moved_over_0.15_angstrom": {"Al3": [5.21, 5.21, 8.94], "Al19": [3.46, 0.06, 6.0], "La22": [7.1, 3.32, 10.8], "La23": [7.04, 4.54, 6.25], "La24": [4.56, 10.59, 2.42], "La36": [6.93, 11.16, 6.01], "La37": [7.82, 8.07, 4.62], "La38": [4.56, 2.07, 8.27], "La40": [9.58, 1.99, 8.17], "O46": [8.29, 1.42, 10.09], "O47": [6.23, 3.78, 8.54], "O63": [8.16, 6.53, 6.58], "O64": [5.9, 1.75, 3.18], "O65": [5.37, 4.19, 4.48], "O68": [5.61, 5.73, 10.54], "O69": [3.62, 4.41, 8.76], "O75": [4.86, -0.15, 7.05], "O77": [3.47, 3.02, 3.13], "O83": [5.61, 6.46, 7.77], "O84": [3.85, 0.61, 4.37], "O88": [6.17, 6.61, 4.1], "O90": [6.02, 13.48, 6.01], "O104": [8.3, 10.96, 7.88], "Te105": [4.84, 2.41, 4.55]}}, {"charge": "+1", "unpaired_electrons": 0, "carriers": "on or beside the defect", "lowest_of_the_charges_tried_at_fermi_levels": "above 1.38 eV and below 3.74 eV", "formation_energy_in_r2scan_ev": 4.64, "correction_included_in_hse06_ev": 0.29, "bonds_of_the_added_Te": "O at 1.86, O at 1.88, O at 2.08, O at 2.16, O at 2.32 Å", "unpaired_electrons_tried_in_either_method": [0, 2], "starts": {"HSE06": 1, "r²SCAN": 36}, "largest_force_ev_per_angstrom": 0.015, "relaxed_positions_of_atoms_that_moved_over_0.15_angstrom": {"Al3": [5.2, 5.21, 8.95], "Al6": [9.73, 10.08, 7.43], "Al19": [3.27, 0.03, 5.92], "La22": [7.08, 3.32, 10.81], "La23": [7.1, 4.47, 6.21], "La24": [4.52, 10.58, 2.52], "La36": [6.91, 11.19, 5.95], "La38": [4.59, 2.05, 8.21], "La39": [10.47, 4.62, 4.82], "La40": [9.57, 1.99, 8.23], "La41": [8.03, 1.87, 3.23], "O42": [8.66, 0.07, 1.97], "O47": [6.26, 3.81, 8.58], "O58": [10.65, 9.35, 8.7], "O63": [8.16, 6.51, 6.67], "O64": [5.83, 1.09, 3.69], "O65": [5.91, 3.7, 4.13], "O68": [5.55, 5.74, 10.57], "O69": [3.63, 4.37, 8.71], "O75": [4.78, -0.15, 6.84], "O77": [3.54, 3.01, 3.16], "O83": [5.57, 6.49, 7.81], "O84": [3.41, 0.53, 4.28], "O85": [8.44, 4.11, 4.19], "O88": [6.11, 6.51, 4.24], "O90": [6.16, 13.51, 6.25], "O103": [2.51, 9.87, 6.04], "O104": [8.28, 10.99, 7.88], "Te105": [4.84, 2.3, 4.74]}}, {"charge": "0", "unpaired_electrons": 1, "carriers": "on or beside the defect", "lowest_of_the_charges_tried_at_fermi_levels": "above 3.74 eV", "formation_energy_in_r2scan_ev": 7.5, "bonds_of_the_added_Te": "O at 1.90, O at 1.91, O at 2.19, O at 2.22, La at 3.53, La at 3.70 Å", "atoms_with_most_spin": [{"atom": "Te105", "spin": 0.47}], "unpaired_electrons_tried_in_either_method": [1], "starts": {"HSE06": 2, "r²SCAN": 33}, "largest_force_ev_per_angstrom": 0.014, "relaxed_positions_of_atoms_that_moved_over_0.15_angstrom": {"Al18": [4.59, 7.18, 3.21], "La21": [6.8, 4.75, 2.64], "La22": [7.08, 3.3, 10.84], "La23": [7.16, 4.26, 6.45], "La24": [4.5, 10.41, 2.31], "La38": [4.71, 2.06, 8.22], "O45": [3.41, 5.88, 3.09], "O51": [9.34, 3.98, 7.14], "O52": [3.91, 8.65, 3.91], "O53": [9.23, 4.32, 10.4], "O64": [5.84, 2.08, 2.82], "O65": [5.53, 4.09, 4.71], "O67": [6.85, 10.45, 3.65], "O75": [4.84, -0.11, 6.86], "O76": [2.62, 1.42, 6.67], "O77": [3.51, 3.04, 3.2], "O78": [4.87, 7.57, 1.5], "O81": [0.92, 3.5, 7.62], "O84": [3.77, 0.47, 4.14], "O85": [8.32, 3.87, 4.25], "O86": [8.08, 5.75, 0.86], "O87": [6.36, 10.15, 0.84], "O88": [6.14, 6.68, 3.84], "O90": [6.8, 13.31, 7.23], "Te105": [5.04, 2.26, 4.54]}}]}